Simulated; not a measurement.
{"material": "amorphous HfSiO₄", "defect": "In in place of Si", "method": "These results are calculated by density functional theory, in the hybrid HSE06 unless a key names another functional. The film is modelled by 6 periodic cells, with no surface, which were chosen from 8 for a low energy, a wide gap and few dangling bonds. First the learned potential PET-MAD-S 1.6 quenched them from the melt at about 70 K/ps, with springs to keep hot anions from pairing. r²SCAN then aged each by keeping whichever of over 100 local disturbances lowered it, and r²SCAN+rVV10 relaxed it to zero stress. Plain r²SCAN then relaxed its atoms once more. Each site is a random Si atom of a cell. The film only relaxes about the defect, and isn't melted or annealed with it, so an impurity that was there during growth may be bonded otherwise. Our plane-wave PAW DFT code relaxed each charge at fixed volume and spin, first in r²SCAN (500 eV) from distorted starts and from the neighbouring charges' structures, and then in HSE06 (450 eV) from the best of those, at Γ. Spin–orbit coupling and zero-point motion are left out. Charged cells have Kumagai and Oba's correction, and vertical levels that of Gake et al., both in our own code, with the film's dielectric constants from perturbation theory in r²SCAN, at Γ in one to three of its cells.", "known_error": "In our tests, mostly on vacancies, H and main-group guests in oxides and nitrides, a site's thermodynamic level in HSE06 moved by 0.05 eV in VASP at the same structures (root mean square), by 0.2 in a cell four times as large, and by 0.2 with 60% more starts, which moved a mean of six sites by 0.1. Most hardly moved, and a few by 1 eV or more. Those starts moved HSE06's vertical levels by 0.4 eV, and formation energies in both HSE06 and r²SCAN by 0.2, apart from two sites in Si₃N₄. Where we compared them, HSE06's gaps of such cells lay from about 1.5 eV under measured ones (SiO₂ and AlN) to about 1 over (Nb₂O₅), so whether a level near an edge is in a real film's gap isn't settled.", "check_against_measurements": "In HSE06, eleven vertical levels in amorphous oxides were 0.9 eV from measured absorption, photoemission and detrapping energies (root mean square), which misses our bar of 0.6, though an absorption also has the attraction that these leave out. The error in a change was 1.2 eV, against 2.1 for predicting none. HSE06's thermodynamic levels in two silicate glasses failed against redox potentials in melts: under 80% of pairs were in order, and changes were worse than predicting none. A melt compensates each charge and these cells don't, and the errors follow the defect's charge, by about 1 eV for each unit.", "definitions": "A level is the Fermi level at which two relaxed charges are equal in energy, whatever barrier lies between them. A vertical level keeps the atoms of its first charge, and has no attraction between electron and hole. Each method's edges are its own highest filled and lowest empty levels of the same cell with nothing added. They can be tail states, and they and the film's own traps can lie on the miscoordinated atoms that a fast quench leaves. U is the level at which a charge gains an electron less that at which it loses one. It is given only at sites where every carrier is on or beside the defect, and the spin on the In changes in both steps with no bond between anions made or broken, so its mean needn't be the difference of the mean levels. A carrier counts as spread if under about half of it lies in a sphere of 15 atoms' volume. So small a cell can't hold a shallow, hydrogen-like state. A state with no unpaired electron is spin-restricted. Each method has its own state of each charge, which is the lowest that it found, except that one with a spread carrier has to be 0.7 eV lower to count, and one with a carrier trapped elsewhere 0.5 eV. Charges that weren't tried can be lower, as the film itself can trap further carriers. A bond is any contact within 0.45 Å of the covalent radii's sum that no third atom bridges at over 80°. Formation energies have the Fermi level at the method's own valence edge, and exchange atoms with tetragonal In and Si. They leave out what the glass itself gained, where undoing the defect shows a gain. If the In held all the change, its formal valence would be the charge plus 4.", "charges_tried": ["0", "−1", "−2", "−3"], "sites": 6, "levels": [{"charges": "0/−1", "above_valence_edge_in_hse06_ev": {"mean": 1.23, "standard_deviation": 0.41, "sites": 6}, "below_conduction_edge_in_hse06_ev": {"mean": 4.71, "standard_deviation": 0.41, "sites": 6}, "above_valence_edge_by_site_in_hse06_ev": [0.59, 1.56, 0.9, 1.41, 1.65, 1.25], "above_valence_edge_where_all_carriers_are_on_or_beside_the_defect_in_hse06_ev": {"mean": 1.17, "standard_deviation": 0.51, "sites": 4}, "above_valence_edge_in_r2scan_ev": {"mean": 0.56, "standard_deviation": 0.28, "sites": 6}, "notes_on_hse06": ["At 4 of the 6 sites the spin changes on the atoms beside the In, and hardly on the In itself.", "At 2 of the 6 sites a carrier lies mainly on the film's atoms beyond the defect's first neighbours at charge 0, in a trap that the film has anyway or that the defect made."]}, {"charges": "−1/−2", "above_valence_edge_in_hse06_ev": {"mean": 4.75, "standard_deviation": 0.69, "sites": 6}, "below_conduction_edge_in_hse06_ev": {"mean": 1.19, "standard_deviation": 0.74, "sites": 6}, "above_valence_edge_by_site_in_hse06_ev": [5.2, 4.85, 3.62, 4.3, 5.51, 5.02], "above_valence_edge_where_all_carriers_are_on_or_beside_the_defect_in_hse06_ev": {"mean": 4.6, "standard_deviation": 0.64, "sites": 5}, "above_valence_edge_in_r2scan_ev": {"mean": 3.86, "standard_deviation": 0.67, "sites": 6}, "notes_on_hse06": ["At 1 of the 6 sites a carrier lies mainly on the film's atoms beyond the defect's first neighbours at charge −2, in a trap that the film has anyway or that the defect made."]}, {"charges": "−2/−3", "above_valence_edge_in_hse06_ev": {"mean": 4.4, "standard_deviation": 0.52, "sites": 6}, "below_conduction_edge_in_hse06_ev": {"mean": 1.54, "standard_deviation": 0.53, "sites": 6}, "above_valence_edge_by_site_in_hse06_ev": [4.3, 4.82, 3.78, 4.02, 5.18, 4.28], "above_valence_edge_where_all_carriers_are_on_or_beside_the_defect_in_hse06_ev": {"mean": 4.24, "standard_deviation": 0.39, "sites": 5}, "above_valence_edge_in_r2scan_ev": {"mean": 3.6, "standard_deviation": 0.49, "sites": 6}, "notes_on_hse06": ["At 1 of the 6 sites a carrier lies mainly on the film's atoms beyond the defect's first neighbours at charge −2, in a trap that the film has anyway or that the defect made."]}, {"charges": "−1/−3", "above_valence_edge_in_hse06_ev": {"mean": 4.57, "standard_deviation": 0.57, "sites": 6}, "below_conduction_edge_in_hse06_ev": {"mean": 1.37, "standard_deviation": 0.61, "sites": 6}, "above_valence_edge_by_site_in_hse06_ev": [4.75, 4.83, 3.7, 4.16, 5.35, 4.65], "above_valence_edge_in_r2scan_ev": {"mean": 3.73, "standard_deviation": 0.55, "sites": 6}}], "vertical_levels": [{"from_charge": "0", "to_charge": "−1", "above_valence_edge_in_hse06_ev": {"mean": 3.16, "standard_deviation": 0.23, "sites": 4}, "below_conduction_edge_in_hse06_ev": {"mean": 2.8, "standard_deviation": 0.27, "sites": 4}, "above_valence_edge_by_site_in_hse06_ev": [3.07, 3.18, 2.92, null, 3.48, null], "notes_on_hse06": ["At 2 of the 6 sites there is no value, as a carrier lay away from the defect, the orbital nearest the gap wasn't the defect's, the changed state wasn't found on it, or a calculation failed. The mean leaves such sites out."]}, {"from_charge": "−1", "to_charge": "0", "above_valence_edge_in_hse06_ev": {"mean": 0.26, "standard_deviation": 0.1, "sites": 2}, "below_conduction_edge_in_hse06_ev": {"mean": 5.71, "standard_deviation": 0.17, "sites": 2}, "above_valence_edge_by_site_in_hse06_ev": [null, 0.18, null, null, 0.33, null], "notes_on_hse06": ["At 4 of the 6 sites there is no value, as a carrier lay away from the defect, the orbital nearest the gap wasn't the defect's, the changed state wasn't found on it, or a calculation failed. The mean leaves such sites out."]}, {"from_charge": "−1", "to_charge": "−2", "above_valence_edge_in_hse06_ev": {"mean": 5.73, "standard_deviation": 0.35, "sites": 2}, "below_conduction_edge_in_hse06_ev": {"mean": 0.25, "standard_deviation": 0.43, "sites": 2}, "above_valence_edge_by_site_in_hse06_ev": [null, null, 5.48, 5.98, null, null], "notes_on_hse06": ["At 4 of the 6 sites there is no value, as a carrier lay away from the defect, the orbital nearest the gap wasn't the defect's, the changed state wasn't found on it, or a calculation failed. The mean leaves such sites out.", "At 1 of the 6 sites it lies within the conduction band."]}, {"from_charge": "−2", "to_charge": "−1", "above_valence_edge_in_hse06_ev": {"mean": 2.77, "standard_deviation": 0.76, "sites": 5}, "below_conduction_edge_in_hse06_ev": {"mean": 3.17, "standard_deviation": 0.83, "sites": 5}, "above_valence_edge_by_site_in_hse06_ev": [3.52, 2.6, 1.62, 2.7, null, 3.4], "notes_on_hse06": ["At 1 of the 6 sites there is no value, as a carrier lay away from the defect, the orbital nearest the gap wasn't the defect's, the changed state wasn't found on it, or a calculation failed. The mean leaves such sites out."]}, {"from_charge": "−2", "to_charge": "−3", "above_valence_edge_in_hse06_ev": {"mean": 5.83, "standard_deviation": 0.45, "sites": 5}, "below_conduction_edge_in_hse06_ev": {"mean": 0.12, "standard_deviation": 0.51, "sites": 5}, "above_valence_edge_by_site_in_hse06_ev": [6.16, 6.07, 5.16, 5.57, null, 6.17], "notes_on_hse06": ["At 3 of the 6 sites it lies within the conduction band.", "At 1 of the 6 sites there is no value, as a carrier lay away from the defect, the orbital nearest the gap wasn't the defect's, the changed state wasn't found on it, or a calculation failed. The mean leaves such sites out."]}, {"from_charge": "−3", "to_charge": "−2", "above_valence_edge_in_hse06_ev": {"mean": 2.7, "standard_deviation": 0.53, "sites": 6}, "below_conduction_edge_in_hse06_ev": {"mean": 3.24, "standard_deviation": 0.53, "sites": 6}, "above_valence_edge_by_site_in_hse06_ev": [3.1, 3.45, 2.27, 2.74, 2.01, 2.63]}], "u_by_charge_in_hse06_ev": {"−2": {"mean": -0.36, "standard_deviation": 0.46, "sites": 5}}, "states_in_hse06": [{"charge": "0", "sites_by_where_its_carriers_lie": {"on or beside the defect": 4, "some trapped elsewhere in the film": 2}, "sites_where_it_is_the_lowest_of_the_charges_tried_somewhere_in_the_gap": 6, "sites_by_unpaired_electrons": {"1": 6}, "sites_by_element_with_most_spin": {"O": 6}, "the_guests_spin_and_bonds_are_of": "the 4 of these sites with no carrier elsewhere", "spin_on_the_added_In_where_the_state_has_unpaired_electrons": {"mean": 0.0, "standard_deviation": 0.0, "sites": 4}, "bonds_of_the_added_In": {"O": {"mean_number": 4.2, "mean_length_angstrom": 2.05}}, "formation_energy_in_r2scan_ev": {"mean": 6.41, "standard_deviation": 1.21, "sites": 6}}, {"charge": "−1", "sites_where_it_is_the_lowest_of_the_charges_tried_somewhere_in_the_gap": 6, "sites_by_unpaired_electrons": {"0": 6}, "bonds_of_the_added_In": {"O": {"mean_number": 4.5, "mean_length_angstrom": 2.09}}, "formation_energy_in_r2scan_ev": {"mean": 6.97, "standard_deviation": 1.28, "sites": 6}}, {"charge": "−2", "sites_by_where_its_carriers_lie": {"on or beside the defect": 5, "some trapped elsewhere in the film": 1}, "sites_where_it_is_the_lowest_of_the_charges_tried_somewhere_in_the_gap": 1, "sites_by_unpaired_electrons": {"1": 6}, "sites_by_element_with_most_spin": {"In": 5, "Hf": 1}, "the_guests_spin_and_bonds_are_of": "the 5 of these sites with no carrier elsewhere", "spin_on_the_added_In_where_the_state_has_unpaired_electrons": {"mean": 0.53, "standard_deviation": 0.1, "sites": 5}, "bonds_of_the_added_In": {"O": {"mean_number": 3.6, "mean_length_angstrom": 2.19}}, "formation_energy_in_r2scan_ev": {"mean": 10.82, "standard_deviation": 1.47, "sites": 6}}, {"charge": "−3", "sites_by_where_its_carriers_lie": {"on or beside the defect": 6}, "sites_where_it_is_the_lowest_of_the_charges_tried_somewhere_in_the_gap": 6, "sites_by_unpaired_electrons": {"0": 6}, "bonds_of_the_added_In": {"O": {"mean_number": 2.3, "mean_length_angstrom": 2.22}, "Hf": {"mean_number": 0.5, "mean_length_angstrom": 3.23}, "Si": {"mean_number": 0.2, "mean_length_angstrom": 2.48}}, "formation_energy_in_r2scan_ev": {"mean": 14.42, "standard_deviation": 1.87, "sites": 6}}], "film": {"cells": 6, "atoms_in_a_cell": {"Hf": 18, "O": 72, "Si": 18}, "atoms_of_all_its_cells_by_number_of_bonds_in_r2scan": {"Hf": {"5": 20, "6": 59, "7": 25, "8": 4}, "O": {"2": 219, "3": 196, "4": 17}, "Si": {"4": 107, "5": 1}}, "density_in_r2scan_rvv10_g_per_cm3": 5.42, "static_dielectric_constant_in_r2scan": 9.19, "electronic_dielectric_constant_in_r2scan": 3.09, "gap_in_hse06_ev": 5.94, "gap_in_r2scan_ev": 4.77, "cells_found_to_trap_one_hole_stably_with_nothing_added_in_hse06": "6 of 6", "level_of_that_hole_above_valence_edge_in_hse06_ev": {"mean": 0.82, "standard_deviation": 0.19, "sites": 6}, "cells_found_to_trap_one_electron_stably_with_nothing_added_in_hse06": "6 of 6", "level_of_that_electron_above_valence_edge_in_hse06_ev": {"mean": 5.36, "standard_deviation": 0.13, "sites": 6}}, "run_times": ["a batch of r²SCAN relaxations in our DFT code, 128 runs (108 atoms): 13 to 983 s each on 16 vCPUs (AMD EPYC).", "a batch of HSE06 relaxations in our DFT code, 44 runs (108 atoms): 52 to 1,774 s each on 16 vCPUs (AMD EPYC).", "a batch of HSE06 single points in our DFT code, 6 runs (108 atoms): 224 to 414 s each on 16 vCPUs (AMD EPYC)."]}